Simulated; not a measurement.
{"formula": "Hf2CuSi4", "space_group": "Cmcm", "property": "surface energy and work function", "of": {"face": "(0 1 0)", "termination": "Si, with Hf at 0.74 Å beneath it as cut"}, "method": {"name": "r²SCAN on a slab", "program": "dft", "known_error": "In our r²SCAN tests, work functions were 0.2 eV too low on average and up to 0.7 (37 faces of 16 crystals), and five elements' mean surface energies within 21% of measurement; compounds' are untested."}, "notes": ["The surface stress is rough: in our test on one face of a metal, it went from 0.8 to 1.9 N/m with the mesh and the thickness.", "The cut breaks 29.9 Hf–Si (2.94 Å), 14.9 Hf–Hf (3.54 Å) and 14.9 Si–Si (2.41 Å) bonds per nm², for the two new faces together.", "The slab is bare and stoichiometric. A learned potential (PET-OMat) chose its cut and starting positions, from which r²SCAN relaxed it. A reconstruction may have been missed, and no other thickness was tried.", "The values leave out spin–orbit coupling."], "structure": {"cell": {"a": 3.662, "b": 32.474, "c": 3.654}, "sites": [["Hf", "4c", 0, 0.0468, 0.25], ["Hf", "4c", 0, 0.3236, 0.25], ["Cu", "4c", 0, 0.75, 0.25], ["Si", "4c", 0, 0.203, 0.25], ["Si", "4c", 0, 0.4759, 0.25], ["Si", "4c", 0, 0.6122, 0.25], ["Si", "4c", 0, 0.8876, 0.25]], "relaxed_in": "r²SCAN", "starting_structure": "a calculated one from the Materials Project", "slab": {"atoms": 14, "thickness_A": 16.2, "surface_cell": {"a": 3.65, "b": 3.66, "gamma": 90.0}}}, "values": {"surface_energy_J_per_m2": 1.83, "work_function_eV": 4.21, "tensile_surface_stress_averaged_over_directions_N_per_m": 0.6, "outer_atoms_move_out_from_slab_middle_A": {"Si": -0.24}}, "ground_state": {"method": "r²SCAN", "program": "dft", "energy_above_hull_meV_per_atom": 3, "magnetic_order": "none"}, "run_times": {"this_property": ["The learned potential PET-OMat, first guess at the structure, which DFT may not use (14 atoms): 8 s on 4 vCPUs (AMD EPYC).", "The learned potential PET-OMat, screening and relaxations of candidate slabs, 4 runs (at most 112 atoms): from 24 s (1 face) to 3.8 min (15 faces) on 16 vCPUs (AMD EPYC), summing to 5.5 min.", "r²SCAN relaxation in a fixed cell (14 atoms, 100 k-points, cell with vacuum, 4 steps): 38 s on 4 vCPUs (Intel Xeon 6975P-C).", "r²SCAN relaxation in a fixed cell, 2 runs (42 atoms, 30 k-points, cell with vacuum, 6 steps): 51 s to 2.4 min each on 16 vCPUs.", "r²SCAN single point, 2 runs (14 atoms): 71 s (225 k-points, cell with vacuum) and 2.7 min (900 k-points) on 4 vCPUs (Intel Xeon).", "r²SCAN single point, 4 runs: from 52 s (14 atoms, 1,080 k-points) to 2.3 min (42 atoms, 60 k-points, cell with vacuum) on 16 vCPUs (Intel Xeon), summing to 5.5 min.", "Together these used 4.1 vCPU-hours.", "These runs were for 3 cuts of its faces together."]}}